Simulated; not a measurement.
{"film": "amorphous In–Zn oxide (In:Zn = 1:3)", "defect": "an oxygen vacancy", "method": "Plane-wave PAW DFT in VASP 6.6.1, with the potentials In_d, Ga_d_GW, Zn, O and H, at 450 eV, in a periodic amorphous cell of about 72 metal atoms, made self-consistent at the one k-point (¼, ¼, ¼). Each run begins with a rough one in PBEsol, which in a charged cell gives a BRMIX warning, as it starts from neutral atoms. Every run is a single point at a structure that r²SCAN relaxed in our DFT code, in a cell that a learned potential had quenched. A defect's structure is a minimum from a search about one site. It needn't be the lowest there, nor its charge the stable one. The cell has one defect for about 100 O, and a uniform background cancels any charge. Its O are matched to the perfect film's by the least movement, which also names any vacant site, and a distance from the defect is from the nearest of that site and its H. r²SCAN and LAK are meta-GGAs, and HSE06 is a screened hybrid. A shift is a core electron's binding energy, as XPS sees it, less its element's mean in the perfect cell. An initial-state shift has no hole, and is that of the depth of r²SCAN's 1s level, for the metals too. A shift with the hole comes from the cost in total energy of taking an electron from one atom's O 1s, In 3d, Ga 2p or Zn 2p shell and out of the cell, while the valence electrons relax, without spin, and the atoms and the other core electrons are held. That cost less the 1s level's depth is set against its mean over eight O, or two atoms of that metal, drawn at random from the perfect cell, and the difference is added to the initial-state shift. A defect's cell is aligned with the perfect one on the levels of the half of the atoms that lie furthest from the defect. The atoms described are any hydroxyl's O, the nearest metal to any H on metal and, where electrons are trapped, the nearby metal or pair of metals whose spheres gain most s electrons in r²SCAN. Beside an H, those must also match the metals that hold the electrons in our DFT code. If that leaves no O or no metal, the most changed one is added, which is that within 4 Å whose 1s level the defect moves most, up or down. In, Ga and Zn count as bonded to O within 2.65, 2.35 and 2.5 Å, and to H within 2.45, 2.2 and 2.25, and H to O within 1.3.", "film's_making": "The film is modelled by 7 cubic, periodic and stoichiometric cells of 153 atoms, with no surface and no hydrogen of their own. A learned potential cooled each from a melt, at 30 K/ps from 1,900 to 700 K, at no pressure. Most compositions were cooled more slowly, but those like this one then tend to crystallise. 3 more of this film's cells were dropped for beginning to crystallise. r²SCAN relaxed the cells to zero pressure, though a cube keeps a shear stress of about 1 GPa, and aged them: it put a vacancy (neutral, and +2) or a proton at each O, or a hydride beside each metal atom, relaxed, undid that and relaxed again, and kept any form that was over 0.04 eV lower with no O–O or metal–metal bond. A wider search can still find lower ones. A sputtered or ALD film isn't made so, and its structure may differ.", "known_errors": "An initial-state shift can have the wrong sign beside a defect: in our first 450 or so defects, r²SCAN's hole added 0.4 to 1.0 eV at a hydroxyl, and took 0.3 to 1.0 eV from a metal with trapped electrons, 0.2 ± 0.1 from a hydride's metal and 0.1 ± 0.2 from an O beside a vacancy. Beside a charged defect that was alone, with no free carriers, the shifts would be roughly 0.2 eV higher for each positive charge and lower for each negative one, which can be 100% of them, and that isn't added. The few drawn atoms leave the zero of the shifts with a hole unsure by about 0.04 eV, or 8% of a shift of 0.5 eV. In five defects' cells, a cutoff of 600 eV or four k-points moved r²SCAN's shifts by at most 0.01 eV, or 2% of their mean size. Between gases, such shifts were within about 5% of those of PySCF with all electrons, though each metal had only two or three gases. No larger cell was tried, and no second code has repeated a film.", "lab_check": "Against hydroxyls' measured O 1s shifts in eight crystalline hydroxides and oxyhydroxides, r²SCAN's were 14% (0.16 eV) off on average, mostly too small, which passes our bar of 25%. LAK's and HSE06's were 12% off. In amorphous InGaZnO₄, ZnGa₂O₄ and ZnAl₂O₄, seven separations of O 1s from a metal's line, less the same in that metal's own oxide, were 92% (0.23 eV) off in r²SCAN, which misses that bar, though the sources themselves scatter by 0.1 to 0.3 eV. The shifts of metal–metal bonds in GaSe and InSe had the right sign and were 33% too small, but are too few for a test. No shift at a vacancy or a hydride was checked.", "series": "XPS shifts: oxygen vacancies in amorphous In–Zn oxide (In:Zn = 1:3)", "cell": {"name": "cell 1, site 91", "atoms_with_no_defect": "In18 Zn54 O81", "side_Å": 12.35, "film's_density_g/cm³": 6.03}, "charge": "0", "metals_about_the_vacant_site_in_the_perfect_film": "InZn3", "atoms_within_4_Å_of_the_defect_or_described_below,_by_their_numbers_in_this_cell,_xyz_in_Å": "the vacant site: 0.00 0.00 0.00; Zn 59: 0.06 0.13 -1.68; In 14: 1.61 -0.86 0.53; Zn 51: 0.26 1.89 0.23; O 75: -0.93 1.18 1.51; Zn 47: -2.18 -0.01 0.51; O 100: -0.93 2.02 -1.43; O 104: -1.97 -1.91 0.63; O 108: 0.32 -1.55 2.34; O 85: -1.04 -1.33 -2.49; Zn 25: -1.09 -2.64 -0.98; Zn 40: 0.06 0.22 3.03; O 146: 1.33 0.52 -3.03; O 131: 3.36 0.35 -0.39; O 102: 1.76 2.92 -0.06; O 101: -3.39 -0.01 -1.16; O 148: 2.57 -2.52 -0.57; Zn 54: -1.75 -1.80 2.83; Zn 37: -2.92 1.94 -1.51; O 141: 3.16 -0.88 2.09", "about_this_form": ["In r²SCAN this form's highest filled level lies over the conduction edge or within 0.3 eV of it, so in a larger cell the band may take its electrons.", "Zn 51 gains under 0.2 e of Bader charge in our DFT code's r²SCAN, or a tenth of the two trapped electrons, so it isn't counted as sharing them."], "atoms": [{"line": "O 1s of atom 131", "is": "the most changed O within 4 Å", "neighbours_(and_how_many_O_each_metal_has)": "Zn at 1.88 Å (4 O), Zn at 2.02 Å (5 O), Zn at 2.06 Å (4 O), In at 2.32 Å (4 O)", "from_the_defect_Å": 3.4, "in_the_perfect_film": "Zn at 1.88 Å (4 O), Zn at 2.07 Å (5 O), Zn at 2.14 Å (4 O), In at 2.22 Å (5 O)", "moved_from_there_Å": 0.19, "initial-state_shift_in_r²SCAN_eV": -0.64, "of_which_the_change_from_the_perfect_film_eV": -0.3, "shift_with_the_hole_eV": {"r²SCAN": -0.82, "LAK": -0.85, "HSE06": -0.89}}, {"line": "In 3d of atom 14", "is": "a metal with a share of the trapped electrons", "neighbours": "O at 2.20, 2.21, 2.32 and 2.32 Å; nearest metal Zn at 2.87 Å", "from_the_defect_Å": 1.9, "in_the_perfect_film": "O at 2.13, 2.15, 2.17, 2.18 and 2.22 Å; nearest metal Zn at 3.05 Å", "moved_from_there_Å": 0.32, "s_electrons_gained_in_r²SCAN": 0.13, "initial-state_shift_in_r²SCAN_eV": 0.16, "of_which_the_change_from_the_perfect_film_eV": 0.03, "shift_with_the_hole_eV": {"r²SCAN": -0.46, "LAK": -0.5, "HSE06": -0.55}}, {"line": "Zn 2p of atom 51", "is": "a metal that gains s electrons but holds little of the trapped ones", "neighbours": "O at 1.85, 1.89 and 2.04 Å; nearest metal Zn at 2.61 Å", "from_the_defect_Å": 1.92, "in_the_perfect_film": "O at 1.90, 1.94, 2.02 and 2.06 Å; nearest metal Zn at 2.80 Å", "moved_from_there_Å": 0.14, "s_electrons_gained_in_r²SCAN": 0.05, "initial-state_shift_in_r²SCAN_eV": 0.44, "of_which_the_change_from_the_perfect_film_eV": 0.81, "shift_with_the_hole_eV": {"r²SCAN": -0.17, "LAK": -0.27, "HSE06": -0.23}}], "other_atoms_within_4_Å": {"columns": "the atom (and its neighbours), its distance from the defect in Å, its initial-state shift in r²SCAN, and the change in that from the perfect film, in eV", "rows": ["Zn 59 (3 O, was 4 O) 1.68 0.61 0.70", "O 75 (Zn4) 2.13 -0.04 0.23", "Zn 47 (4 O) 2.24 0.14 -0.16", "O 100 (Zn5, was Zn4) 2.64 0.07 0.05", "O 104 (Zn4) 2.81 -0.18 0.02", "O 108 (InZn3) 2.82 -0.53 -0.29", "O 85 (InZn3) 3.01 0.15 -0.04", "Zn 25 (4 O) 3.02 0.03 -0.07", "Zn 40 (4 O) 3.04 -0.22 -0.12", "O 146 (InZn2) 3.35 -0.34 -0.17", "O 102 (Zn3) 3.41 -0.65 0.11", "O 101 (In2Zn2) 3.58 0.43 -0.06", "O 148 (In2Zn2) 3.64 -0.01 -0.19", "Zn 54 (5 O) 3.79 -0.20 -0.05", "Zn 37 (4 O) 3.82 0.20 0.03", "O 141 (InZn3) 3.89 -0.28 0.00"]}, "initial-state_shifts_in_r²SCAN_of_the_cell's_80_O": {"mean_change_from_the_perfect_film_of_the_11_within_4_Å_eV": -0.06, "greatest_eV": {"here": 0.6, "at_the_same_sites_in_the_perfect_film": 0.66}, "number_over_+0.8_eV": {"here": 0, "at_the_same_sites_in_the_perfect_film": 0}}, "mean_seconds_for_one_hole_on_16_vCPUs,_with_the_last_two_starting_from_r²SCAN's_orbitals": {"the start in PBEsol": 171, "r²SCAN": 284, "LAK": 338, "HSE06": 1733}, "run_times": ["r²SCAN ground state, with core levels and field gradients, in VASP, 2 runs (152 to 153 atoms): 441 to 464 s each on 16 vCPUs (AMD EPYC).", "single points with a core hole in r²SCAN, then LAK, then HSE06, in VASP, 3 runs (152 atoms): 2,239 to 2,743 s each on 16 vCPUs (AMD EPYC, Intel Xeon).", "LAK ground state, with core levels and field gradients, in VASP (152 atoms): 436 s on 16 vCPUs (Intel Xeon).", "HSE06 ground state, with core levels and field gradients, in VASP (152 atoms): 3,030 s on 16 vCPUs (AMD EPYC)."]}